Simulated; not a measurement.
{"formula": "Sn2P2S6", "space_group": "P2_1/c", "property": "elastic stiffness", "method": {"name": "r²SCAN, from the stresses under strains of about 1% with the atoms relaxed, at 0 K", "program": "dft", "known_error": "In our tests of r²SCAN on semiconductors and insulators without moments, the bulk modulus was typically 6% from the measured one (167 crystals), and the shear modulus 4%, mostly too high (57)."}, "notes": ["The constants are the independent ones, in Voigt's notation, with x along a and y in the plane of a and b.", "The first three moduli are a polycrystal's, as Hill's means of Reuss's and Voigt's bounds, and they give the sound speeds and the Debye temperature. The hydrostatic bulk modulus is a single crystal's, in the limit of zero pressure. The minimum conductivity is Cahill's estimate of what vibrations alone would carry in the same solid fully disordered, at high temperature, and isn't the crystal's.", "An elastically stable crystal can still have unstable vibrations.", "The values leave out spin–orbit coupling.", "The remaining notes are on the crystal's structure and ground state.", "A real form can lie above another if it is made at high pressure or temperature. DFT can also misrank two forms, as r²SCAN puts rutile above anatase, and hcp Co above bcc.", "The gap in r²SCAN is typically 20 to 30% too narrow, by our tests."], "caution": "Some of these results are doubtful; see the notes after them.", "values": {"bulk_modulus_GPa": 19.6, "shear_modulus_GPa": 12.4, "young_modulus_GPa": 30.7, "poisson_ratio": 0.24, "elastically_stable": true, "elastic_constants_GPa": {"C11": 60.3, "C12": 10.4, "C13": 14.6, "C22": 21.5, "C23": 15.4, "C33": 26.5, "C44": 20.2, "C55": 16.6, "C66": 13.3, "C15": -2.6, "C25": 1.2, "C35": 2.2, "C46": -1.3}, "density_g_per_cm3": 3.39, "hydrostatic_bulk_modulus_GPa": 18.3, "bulk_modulus_bounds_GPa": [18.3, 21.0], "shear_modulus_bounds_GPa": [10.2, 14.5], "universal_anisotropy_index": 2.3, "bulk_over_shear_modulus": 1.59, "young_moduli_along_x_y_z_GPa": [51.1, 12.5, 14.4], "linear_compressibilities_along_x_y_z_per_TPa": [7.17, 32.3, 15.3], "longitudinal_sound_speed_km_per_s": 3.26, "transverse_sound_speed_km_per_s": 1.91, "mean_sound_speed_km_per_s": 2.12, "debye_temperature_K": 218, "minimum_lattice_thermal_conductivity_W_per_m_K": 0.47}, "measured": ["Measured on Sn2P2S6 (Pc): density 3.54 g/cm³ (298 K).", "Measured on Sn2P2S6 (monoclinic, Pc): density 3.574 g/cm³ (single crystal, calculated from X-ray cell).", "Measured on Sn2P2S6 (monoclinic, second modification): density 3.57 g/cm³ (X-ray density)."], "structure": {"cell": {"a": 6.575, "b": 7.657, "c": 11.508, "beta": 123.83}, "sites": [["Sn", "4e", 0.2397, 0.1491, 0.2832], ["P", "4e", 0.1243, 0.605, 0.0711], ["S", "4e", 0.097, 0.2024, 0.94], ["S", "4e", 0.2986, 0.6871, 0.9792], ["S", "4e", 0.3538, 0.0008, 0.7625]], "relaxed_in": "r²SCAN", "starting_structure": "a calculated one from the Materials Project"}, "ground_state": {"method": "r²SCAN", "program": "dft", "energy_above_hull_meV_per_atom": 7, "magnetic_order": "none"}, "notes_on_the_results": {"notes": ["The crystal is so anisotropic that its polycrystal's shear modulus, and what follows from that, is only a rough guide.", "The remaining notes are on the crystal's structure and ground state.", "The crystal lies 7 meV per atom above another structure of this formula, a measured one (COD 7222638) in space group Pc."]}, "run_times": {"this_property": ["r²SCAN relaxation in a fixed cell for the elastic constants, 9 runs (20 atoms, 36 k-points): from 16 s to 28 s (both of those: 7 steps) on 16 vCPUs (AMD EPYC), summing to 3.2 min."]}}